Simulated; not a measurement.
{"formula": "EuBiW2O9", "space_group": "Pnma", "property": "a calculation that gave no result", "of": "an insulator's band gap by Slater's half-occupation idea, a semilocal stand-in for GW", "method": {"name": "the DFT-1/2 method, starting from the crystal as relaxed in r²SCAN", "program": "VASP 6.6.1", "in_general": "Ferreira, Marques and Teles's method (2008) adds to PBEsol the change in an atom's potential on losing half an electron, cut off to give the widest gap. It is self-consistent, without spin–orbit coupling. Against Tran and Blaha's measured gaps (2017), ours average 0.3 eV too wide for 32 semiconductors (at worst 1.0), and too narrow for five wide-gap oxides (0.5), seven wide-gap halides (1.0), and copper(I) oxide and halides (0.9). Quantum ESPRESSO 7.5's atomic code gives that change in the potential, and VASP the levels. Our own scripts trim the change, add it to the PAW data, choose the shells and radii, and find the band edges."}, "notes": ["Its times may leave out other runs that it had begun."], "structure": {"cell": {"a": 32.385, "b": 5.664, "c": 3.994}, "sites": [["Eu", "4c", 0.1671, 0.25, 0.2326], ["Bi", "4c", 0.0274, 0.25, 0.8008], ["W", "4c", 0.2942, 0.25, 0.2965], ["W", "4c", 0.4217, 0.25, 0.7946], ["O", "4c", 0.2404, 0.25, 0.2243], ["O", "4c", 0.298, 0.25, 0.7424], ["O", "4c", 0.4275, 0.25, 0.2406], ["O", "8d", 0.0284, 0.5225, 0.234], ["O", "8d", 0.1117, 0.5036, 0.2334], ["O", "8d", 0.1784, 0.0243, 0.729]], "relaxed_in": "r²SCAN", "starting_structure": "a measured one from the Crystallography Open Database"}, "notes_on_the_results": {"notes": ["It was stopped before it finished."]}, "run_times": {"this_calculation": ["VASP, PBEsol-1/2 ground state and band-edge search, with the coarser runs that choose the correction, unfinished (52 atoms, 36 k-points, spin-polarised): 13 h on 60 vCPUs (Intel Xeon)."]}}